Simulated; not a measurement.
{"property": "hyperfine couplings of a paramagnetic defect, as ESR and ENDOR would see them", "host": "wurtzite AlN", "formula": "AlN", "defect": "C on a site of N next to Li on a site of Al", "symbol": "C_N–Li_Al", "charge": -2, "spin_S": "1/2", "method": "Every coupling is calculated by DFT, and not measured, in the plane-wave PAW program VASP 6.6.1 (a patched build), with the tensors as in Szász, Hornos, Marsman and Gali (Phys. Rev. B 88, 075202). Each is under its method's name: the screened hybrid HSE06; DD-PBE0, an unscreened hybrid with a share of 1/ε∞ = 0.236 of exact exchange (with ε∞ from r²SCAN in our DFT code); the meta-GGA r²SCAN; or the GGA PBEsol. With less exact exchange a trapped carrier tends to spread further. The cell has 160 sites, on r²SCAN's lattice from our DFT code, with the Γ point alone, a cutoff of 435 eV and the PAW files Al_GW, C, Li_sv_GW and N. The starting structure and the spin came from an earlier search over sites, shapes and spins, in r²SCAN and HSE06 in our DFT code. HSE06 relaxed it at that spin, aiming at forces under 0.05 eV/Å. Each method was then made self-consistent at that one structure and spin, from HSE06's orbitals. To show the one k-point's error, which is probably smaller in the hybrids, PBEsol was also run on a 2×2×2 Monkhorst–Pack mesh. The contact term includes VASP's perturbative term for the core's polarisation at C and N, which VASP finds with a GGA's potential in every method. It leaves out the frozen core's polarisation at Al. The calculation is scalar-relativistic, with no spin–orbit coupling, and so has no g shift and no orbital term. It has no vibrations either. Nuclear spins, moments and abundances are from EasySpin's table, after Stone (IAEA INDC(NDS)-0658 and 0650).", "lab_check": "For nuclei other than transition-metal guests' own, the method passed its check against 73 measured couplings of 45 centres: HSE06's median error in a coupling's size was 7%, with 65 within 30%. DD-PBE0's was 7%, r²SCAN's 10% and PBEsol's 19%. HSE06's median error in 16 measured quadrupole couplings' sizes was 8%, and 58 of 71 centres had the point group of their source's model. Signs weren't checked, and many of the measured values were read from abstracts or from others' tables. Another 8 measured centres have no finished calculation.", "known_error": "In tests in HSE06 on a few centres, the largest coupling of the atom with the most spin changed by up to 7% in a cell twice as large (5 centres, in SiC, AlN, Si₃N₄ and HfO₂), by up to 3% with a higher cutoff and finer grids (9 centres), and by under 1% when relaxed further (10). In the first two of those tests, weaker couplings changed by up to 11% and 6%. All of those were at the Γ point. For five more centres in smaller cells of InGaZnO₄, In₂O₃ and ZnO, three of them at a mean-value point, the higher cutoff and finer grids changed none by over 4%. In narrower gaps the spin reaches further, and the errors are larger: for Se⁺ in Si, in PBEsol, 512 sites on a mesh changed the nearest Si's coupling by about 20%, and a weaker one by over a factor of two. Each PAW file was tested on a few small radicals or free ions, against all-electron X2C in PySCF in the same functional, with the coupling's operator by our own code. Each isotope below has VASP's error in a for the worst test with s-like spin, and for the worst with pure p or d spin, whose a comes from polarisation alone, where there was such a test. Those errors are percentages of the all-electron HSE06 value, and a positive one lies on the side away from zero. With p or d spin, much of r²SCAN's and PBEsol's difference from HSE06 in a is this error in the core's treatment, so b and the atoms' spins compare the functionals more fairly. The field gradients weren't tested in that way. Quadrupole couplings of B, Zn, Ga, Ge and In may be somewhat off. Searching 61 defects again, with three times the random moves, found a lower state at 7 of their 183 stable charges (4%).", "definitions": "Couplings are for H = S·A·I, with the state's whole spin S, and include the sign of the isotope's magnetic moment. The isotropic part a is the contact term. The axial part b is half of the dipolar principal value of largest size, so an axial tensor has a + 2b along its axis and a − b across it. At g = 2, 28.0 MHz splits a line by 1 mT. Vzz is the electric field gradient's principal value of largest size, and η is |Vxx − Vyy|/|Vzz|. In the methods other than HSE06, b and Vzz are from the principal values whose axes lie nearest to HSE06's. An atom's spin is the net spin, in electrons, of all the space that is nearer to it than to any other atom, so a vacancy's is shared among its neighbours. The parts by angular momentum are those within its PAW sphere, which misses much of a diffuse orbital and can take in some of a neighbour's. Places are in Å from the defect's middle. They and the axes are in the Cartesian frame of the primitive cell below. A small v is a vacancy.", "notes": ["The quadrupole coupling of Al may be somewhat too small, through its PAW file.", "The quadrupole coupling of Li may be somewhat too large. "], "structure_in_HSE06": {"in_words": "One C lies on a 4-fold site of N, with 3 Al at 1.89 Å and 1 Li at 2.21 Å. One Li lies on a 4-fold site of Al, with 3 N at 1.99 to 2.00 Å and 1 C at 2.21 Å. Those two atoms are 2.21 Å apart.", "atoms_as_element_x_y_z_spin": ["C 0.00 0.00 1.10 0.70", "Li 0.00 0.00 -1.10 0.08", "Al -1.60 0.93 1.48 0.01", "Al 1.60 0.93 1.48 0.01", "Al 0.00 -1.85 1.48 0.01", "N -1.67 0.97 -1.61 0.02", "N 1.67 0.97 -1.61 0.02", "N 0.00 -1.93 -1.61 0.02"]}, "spin_on_all_atoms_by_element": {"HSE06": {"Al": 0.07, "C": 0.69, "Li": 0.08, "N": 0.16}, "DD-PBE0": {"Al": 0.07, "C": 0.69, "Li": 0.08, "N": 0.16}, "r²SCAN": {"Al": 0.06, "C": 0.69, "Li": 0.07, "N": 0.17}, "PBEsol": {"Al": 0.08, "C": 0.64, "Li": 0.07, "N": 0.2}, "PBEsol on the mesh": {"Al": 0.08, "C": 0.64, "Li": 0.07, "N": 0.21}}, "isotopes": {"¹³C": {"I": "1/2", "γ/2π_MHz/T": 10.708, "natural_abundance_percent": 1.07, "tests_on_radicals": {"with s-like spin": {"all_electron_a_in_HSE06_MHz": 288, "VASP's_error_percent": {"HSE06": 1, "r²SCAN": 9, "PBEsol": 5}}, "with pure p spin": {"all_electron_a_in_HSE06_MHz": 83.2, "VASP's_error_percent": {"HSE06": 5, "r²SCAN": 40, "PBEsol": 19}}, "VASP's_error_in_b_in_HSE06_percent": 3}}, "⁷Li": {"I": "3/2", "γ/2π_MHz/T": 16.548, "Q_barn": -0.04, "natural_abundance_percent": 92.41, "tests_on_radicals": {"with s-like spin": {"all_electron_a_in_HSE06_MHz": 385, "VASP's_error_percent": {"HSE06": -5, "r²SCAN": -7, "PBEsol": -4}}}}, "²⁷Al": {"I": "5/2", "γ/2π_MHz/T": 11.103, "Q_barn": 0.1466, "natural_abundance_percent": 100.0, "tests_on_radicals": {"with s-like spin": {"all_electron_a_in_HSE06_MHz": 640, "VASP's_error_percent": {"HSE06": -1, "r²SCAN": -5, "PBEsol": 0}}, "with pure p spin": {"all_electron_a_in_HSE06_MHz": -118, "VASP's_error_percent": {"HSE06": 4, "r²SCAN": 11, "PBEsol": -4}}, "VASP's_error_in_b_in_HSE06_percent": 0}}, "¹⁴N": {"I": "1", "γ/2π_MHz/T": 3.078, "Q_barn": 0.02044, "natural_abundance_percent": 99.632, "tests_on_radicals": {"with s-like spin": {"all_electron_a_in_HSE06_MHz": 127, "VASP's_error_percent": {"HSE06": 2, "r²SCAN": 13, "PBEsol": 5}}, "with pure p spin": {"all_electron_a_in_HSE06_MHz": 26.2, "VASP's_error_percent": {"HSE06": 6, "r²SCAN": 67, "PBEsol": 22}}, "VASP's_error_in_b_in_HSE06_percent": 3}}}, "about_the_shells": "No symmetry was imposed on the runs. The approximate point group has those of the crystal's operations that keep the nearby atoms within 0.07 Å (0.2 Å in a flexible network, if its bonds match), and the main spins and their couplings within 15%, in HSE06 or on a mesh if one was run. Spins and tensors are averaged over it, since the supercell and its k-point often have less symmetry than the defect. Where they split like nuclei by more than that, the group found is too low. A shell is the nuclei of one element that lie about as far from the defect's middle and whose principal values match within about 5% of the largest, by symmetry or by chance. Its values are their mean, and its place, neighbours and axis are those of one of them. Only the defect's own atoms, those with the most spin and the most strongly coupled are given, and none that lies nearly as close to the defect's image in the next cell. The values are for one frozen structure, whose spin can be gathered on fewer atoms than ESR finds. A real centre that hops or tunnels between like distortions shows their average, and one on another of the host's sites may differ.", "approximate_point_group": "C3v", "shells": [{"nucleus": "¹³C", "count": 1, "role": "the defect's own and the one with the most spin in HSE06", "place_Å": "0.00 0.00 1.10", "neighbours": "3 Al at 1.89 Å and 1 Li at 2.21 Å", "spin_on_each_atom": {"HSE06": 0.695, "DD-PBE0": 0.694, "r²SCAN": 0.695, "PBEsol": 0.642, "PBEsol on the mesh": 0.643}, "spin_in_its_sphere_in_HSE06": {"s": 0.018, "p": 0.336}, "isotropic_a_MHz": {"HSE06": 43.8, "DD-PBE0": 43.1, "r²SCAN": 93.8, "PBEsol": 43.1, "PBEsol on the mesh": 42.9}, "core's_part_of_a_in_HSE06_MHz": -67.3, "axial_b_MHz": {"HSE06": 60.2, "DD-PBE0": 60.2, "r²SCAN": 61.3, "PBEsol": 55.5, "PBEsol on the mesh": 55.5}, "principal_values_in_HSE06_MHz": [164, -16.4, -16.4], "axis_of_b_in_HSE06": "0.00 0.00 1.00"}, {"nucleus": "⁷Li", "count": 1, "role": "the defect's own", "place_Å": "0.00 0.00 -1.10", "from_the_nearest_atom_with_the_most_spin_Å": 2.21, "neighbours": "3 N at 1.99 to 2.00 Å and 1 C at 2.21 Å", "spin_on_each_atom": {"HSE06": 0.078, "DD-PBE0": 0.077, "r²SCAN": 0.074, "PBEsol": 0.073, "PBEsol on the mesh": 0.073}, "spin_in_its_sphere_in_HSE06": {"s": 0.002, "p": 0.008}, "isotropic_a_MHz": {"HSE06": 13.9, "DD-PBE0": 13.9, "PBEsol": 7.54, "PBEsol on the mesh": 7.73}, "axial_b_MHz": {"HSE06": 4.28, "DD-PBE0": 4.27, "r²SCAN": 4.41, "PBEsol": 3.99, "PBEsol on the mesh": 3.99}, "principal_values_in_HSE06_MHz": [22.5, 9.65, 9.65], "axis_of_b_in_HSE06": "0.00 0.00 1.00", "quadrupole_coupling_eQVzz/h_MHz": {"HSE06": -0.26, "DD-PBE0": -0.26, "r²SCAN": -0.26, "PBEsol": -0.24, "PBEsol on the mesh": -0.24}, "η_in_HSE06": 0.0}, {"nucleus": "²⁷Al", "count": 3, "place_Å": "1.60 0.93 1.48", "from_the_nearest_atom_with_the_most_spin_Å": 1.89, "neighbours": "1 C at 1.89 Å and 3 N at 1.89 to 1.94 Å", "spin_on_each_atom": {"HSE06": 0.013, "DD-PBE0": 0.013, "r²SCAN": 0.009, "PBEsol": 0.014, "PBEsol on the mesh": 0.013}, "spin_in_its_sphere_in_HSE06": {"s": -0.004, "p": -0.003, "d": 0.007}, "isotropic_a_MHz": {"HSE06": -33.4, "DD-PBE0": -33.1, "r²SCAN": -36.5, "PBEsol": -28.3, "PBEsol on the mesh": -28.4}, "axial_b_MHz": {"HSE06": 1.8, "DD-PBE0": 1.8, "r²SCAN": 1.63, "PBEsol": 1.67, "PBEsol on the mesh": 1.68}, "principal_values_in_HSE06_MHz": [-35.3, -35.0, -29.8], "axis_of_b_in_HSE06": "0.74 0.43 -0.51", "quadrupole_coupling_eQVzz/h_MHz": {"HSE06": -10.2, "DD-PBE0": -10.2, "r²SCAN": -10.1, "PBEsol": -9.85, "PBEsol on the mesh": -9.79}, "η_in_HSE06": 0.61}, {"nucleus": "¹⁴N", "count": 3, "place_Å": "1.59 0.92 3.42", "from_the_nearest_atom_with_the_most_spin_Å": 2.95, "neighbours": "4 Al at 1.87 to 1.94 Å", "spin_on_each_atom": {"HSE06": 0.034, "DD-PBE0": 0.034, "r²SCAN": 0.036, "PBEsol": 0.039, "PBEsol on the mesh": 0.039}, "spin_in_its_sphere_in_HSE06": {"s": 0.003, "p": 0.023}, "isotropic_a_MHz": {"HSE06": 8.12, "DD-PBE0": 8.06, "r²SCAN": 9.01, "PBEsol": 7.12, "PBEsol on the mesh": 7.17}, "core's_part_of_a_in_HSE06_MHz": -1.58, "axial_b_MHz": {"HSE06": 1.83, "DD-PBE0": 1.84, "r²SCAN": 1.97, "PBEsol": 2.01, "PBEsol on the mesh": 2.0}, "principal_values_in_HSE06_MHz": [11.8, 6.32, 6.25], "axis_of_b_in_HSE06": "0.56 0.32 0.76", "quadrupole_coupling_eQVzz/h_MHz": {"HSE06": 0.15, "DD-PBE0": 0.15, "r²SCAN": 0.15, "PBEsol": 0.12, "PBEsol on the mesh": 0.12}, "η_in_HSE06": 0.74}, {"nucleus": "²⁷Al", "count": 1, "place_Å": "0.00 0.00 3.91", "from_the_nearest_atom_with_the_most_spin_Å": 2.8, "neighbours": "4 N at 1.90 to 1.94 Å", "spin_on_each_atom": {"HSE06": 0.012, "DD-PBE0": 0.012, "r²SCAN": 0.009, "PBEsol": 0.013, "PBEsol on the mesh": 0.012}, "spin_in_its_sphere_in_HSE06": {"s": -0.001, "p": -0.001, "d": 0.002}, "isotropic_a_MHz": {"HSE06": -8.45, "DD-PBE0": -8.23, "r²SCAN": -8.75, "PBEsol": -2.5, "PBEsol on the mesh": -2.4}, "axial_b_MHz": {"HSE06": 0.87, "DD-PBE0": 0.87, "r²SCAN": 0.73, "PBEsol": 0.96, "PBEsol on the mesh": 0.94}, "principal_values_in_HSE06_MHz": [-9.32, -9.32, -6.7], "axis_of_b_in_HSE06": "0.00 0.00 1.00", "quadrupole_coupling_eQVzz/h_MHz": {"HSE06": 5.28, "DD-PBE0": 5.28, "r²SCAN": 5.16, "PBEsol": 5.03, "PBEsol on the mesh": 5.0}, "η_in_HSE06": 0.0}, {"nucleus": "¹⁴N", "count": 3, "place_Å": "-1.67 0.97 -1.61", "from_the_nearest_atom_with_the_most_spin_Å": 3.33, "neighbours": "3 Al at 1.82 to 1.83 Å and 1 Li at 1.99 Å", "spin_on_each_atom": {"HSE06": 0.017, "DD-PBE0": 0.017, "r²SCAN": 0.019, "PBEsol": 0.024, "PBEsol on the mesh": 0.023}, "spin_in_its_sphere_in_HSE06": {"s": 0.001, "p": 0.012}, "isotropic_a_MHz": {"HSE06": 3.0, "DD-PBE0": 2.98, "r²SCAN": 3.64, "PBEsol": 2.66, "PBEsol on the mesh": 2.63}, "core's_part_of_a_in_HSE06_MHz": -0.82, "axial_b_MHz": {"HSE06": 0.98, "DD-PBE0": 0.99, "r²SCAN": 1.13, "PBEsol": 1.25, "PBEsol on the mesh": 1.22}, "principal_values_in_HSE06_MHz": [4.97, 2.03, 2.02], "axis_of_b_in_HSE06": "0.51 -0.29 0.81", "quadrupole_coupling_eQVzz/h_MHz": {"HSE06": -0.64, "DD-PBE0": -0.64, "r²SCAN": -0.61, "PBEsol": -0.55, "PBEsol on the mesh": -0.54}, "η_in_HSE06": 0.5}, {"nucleus": "²⁷Al", "count": 3, "place_Å": "-1.55 0.90 -3.43", "from_the_nearest_atom_with_the_most_spin_Å": 4.88, "neighbours": "4 N at 1.83 to 1.91 Å", "spin_on_each_atom": {"HSE06": 0.002, "DD-PBE0": 0.002, "r²SCAN": 0.002, "PBEsol": 0.002, "PBEsol on the mesh": 0.002}, "spin_in_its_sphere_in_HSE06": {"p": 0.001}, "isotropic_a_MHz": {"HSE06": 2.73, "DD-PBE0": 2.81, "r²SCAN": 3.24, "PBEsol": 3.65, "PBEsol on the mesh": 3.87}, "axial_b_MHz": {"HSE06": 0.43, "DD-PBE0": 0.44, "r²SCAN": 0.49, "PBEsol": 0.57, "PBEsol on the mesh": 0.55}, "principal_values_in_HSE06_MHz": [3.59, 2.41, 2.17], "axis_of_b_in_HSE06": "-0.13 0.08 0.99", "quadrupole_coupling_eQVzz/h_MHz": {"HSE06": -5.75, "DD-PBE0": -5.75, "r²SCAN": -5.48, "PBEsol": -5.41, "PBEsol on the mesh": -5.45}, "η_in_HSE06": 0.22}, {"nucleus": "²⁷Al", "count": 6, "place_Å": "-1.56 2.70 3.98", "from_the_nearest_atom_with_the_most_spin_Å": 4.25, "neighbours": "4 N at 1.87 to 1.90 Å", "spin_on_each_atom": {"HSE06": 0.002, "DD-PBE0": 0.002, "r²SCAN": 0.002, "PBEsol": 0.003, "PBEsol on the mesh": 0.003}, "spin_in_its_sphere_in_HSE06": {"p": 0.001}, "isotropic_a_MHz": {"HSE06": 1.09, "DD-PBE0": 1.15, "r²SCAN": 1.31, "PBEsol": 1.55, "PBEsol on the mesh": 1.43}, "axial_b_MHz": {"HSE06": 0.38, "DD-PBE0": 0.39, "r²SCAN": 0.42, "PBEsol": 0.45, "PBEsol on the mesh": 0.46}, "principal_values_in_HSE06_MHz": [1.86, 0.93, 0.5], "axis_of_b_in_HSE06": "0.20 0.96 0.19", "quadrupole_coupling_eQVzz/h_MHz": {"HSE06": 2.21, "DD-PBE0": 2.21, "r²SCAN": 2.17, "PBEsol": 2.13, "PBEsol on the mesh": 2.1}, "η_in_HSE06": 0.88}], "agreement_between_methods": {"about": "Each is against HSE06. The overlap is 1 − Σ|s − s′|/Σ(|s| + |s′|) over all atoms, and is 1 where their spins are the same. The counts and the mean are over the shells above that have a principal value of 5 MHz or more in HSE06, and the mean is of the changes' sizes, in the principal value whose axis lies nearest to that of HSE06's largest. DD-PBE0 has nearly HSE06's share of exact exchange in this host, so their agreement is little test.", "DD-PBE0": {"overlap_of_the_atoms'_spins": 1.0, "shells_with_the_same_sign_of_a": "5 of 5", "same_strongest_shell": true, "mean_change_in_the_largest_principal_value_percent": 1}, "r²SCAN": {"overlap_of_the_atoms'_spins": 0.98, "shells_with_the_same_sign_of_a": "4 of 4", "same_strongest_shell": true, "mean_change_in_the_largest_principal_value_percent": 13}, "PBEsol": {"overlap_of_the_atoms'_spins": 0.94, "shells_with_the_same_sign_of_a": "5 of 5", "same_strongest_shell": true, "mean_change_in_the_largest_principal_value_percent": 24}}, "host_crystal": {"space_group": "P6_3mc", "primitive_cell_Å": ["3.1071 0.0000 0.0000", "-1.5536 2.6908 0.0000", "0.0000 0.0000 4.9789"], "supercell_matrix": [[-4, 0, 0], [1, -2, 2], [2, 5, 0]], "nearest_image_Å": 12.4}, "run_times": ["a rough start in PBEsol or PBEsol+U, an HSE06 relaxation, and the couplings in HSE06 and then in the three other methods, and in PBEsol on a mesh, in VASP (160 atoms): 1,511 s on 16 vCPUs (Intel Xeon)."]}